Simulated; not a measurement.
{"formula": "Co2Al2Si", "space_group": "P-3m1", "property": "band gap", "method": {"name": "HSE06, without phonons or spin–orbit coupling", "program": "dft", "known_error": "In our tests HSE06 closed several narrow gaps, of up to 0.3 eV, and an optical one of 0.75 eV. A zero can also be false where the real crystal has a lower symmetry."}, "notes": ["The remaining notes are on the crystal's structure and ground state.", "r²SCAN puts the magnetic metals Cr, Fe and Co too low in energy beside many of their compounds, so one that has been made can seem unstable, most of all where that element is among its competing phases."], "values": {"band_gap_eV": 0.0}, "structure": {"cell": {"a": 3.86, "c": 4.907}, "sites": [["Co", "2d", "1/3", "2/3", 0.1381], ["Al", "2d", "1/3", "2/3", 0.6444], ["Si", "1a", 0, 0, 0]], "relaxed_in": "r²SCAN", "starting_structure": "a calculated one from the Alexandria database"}, "ground_state": {"method": "r²SCAN", "program": "dft", "energy_above_hull_meV_per_atom": 31, "band_gap_eV": 0.0, "magnetic_order": "none"}, "run_times": {"this_property": ["HSE06 single point with band energies (5 atoms, 288 k-points, bands at 2 k-points): 27 s on 16 vCPUs (AMD EPYC)."]}}